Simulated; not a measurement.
{"formula": "GaSb0.111P0.889", "space_group": "F-43m", "property": "random alloy", "of": {"alloy": "GaSb1-xPx", "x": 0.889}, "method": {"name": "r²SCAN+rVV10 on a special quasirandom cell of 90 atoms, at 0 K and without the entropy of mixing; the gap is HSE06's without spin–orbit coupling, self-consistent on one k-point, plus what a dense mesh adds in the end members, and with degenerate band edges averaged", "program": "The DFT code, and icet 4.0 for the arrangement", "known_error": "In our tests on 14 alloys of tetrahedral semiconductors, the gap (with spin–orbit coupling, where that was calculated) was on average 0.2 eV narrower than the measured one (mostly at low temperature); and outside the nitrides the bowing was on average 0.1 eV off, and usually too small."}, "notes": ["The distances are means over each shared site's 4 nearest atoms.", "Our list of phases has no other structure of this formula, so none was compared.", "Coordinates of k are in the reciprocal axes of the conventional cell."], "values": {"band_gap_eV": 2.0, "band_gap_with_spin_orbit_eV": 1.93, "gap_type": "indirect", "valence_top_at": "Γ", "conduction_bottom_at": "near k = (0.85, 0, 0)", "least_direct_gap_eV": 2.42, "gaps_to_the_conduction_edge_at_other_points_eV": {"L": 2.19}, "bowing_at_this_x_eV": 1.5, "bowing_with_spin_orbit_eV": 1.77, "end_members_gaps_in_this_structure_eV": {"GaSb": 0.87, "GaP": 2.25}, "mixing_energy_meV_per_atom": 24.0, "interaction_parameter_eV_per_shared_site": 0.486, "formation_energy_eV_per_atom": -0.456, "density_g_per_cm3": 4.4, "volume_Å3_per_atom": 20.88, "volume_above_vegards_law_percent": -0.2, "mean_nearest_neighbour_distances_Å": {"Ga–Sb": 2.57, "Ga–P": 2.36}}, "structure": {"cell": {"a": 5.508}, "sites": [["Ga", "4a", 0, 0, 0], [{"Sb": 0.111, "P": 0.889}, "4c", 0.25, 0.25, 0.25]], "relaxed_in": "r²SCAN+rVV10", "starting_structure": "one between the relaxed GaSb and GaP, both begun in the structure of GaSb, which is a calculated one from the Materials Project"}, "ground_state": {"method": "r²SCAN+rVV10", "program": "dft", "energy_above_hull_meV_per_atom": 24}, "notes_on_the_results": {"notes": ["The gap with spin–orbit coupling is HSE06's, less the 0.07 eV that the coupling takes from r²SCAN+rVV10's gap in this cell.", "The bowing is of the gap from Γ to near k = (0.85, 0, 0), which is 1.38 eV in GaSb and 2.25 in GaP.", "The structure is the supercell's average, in GaSb's symmetry, and the atoms lie up to 0.29 Å from its sites. A learned potential took the relaxation's first steps, and DFT finished it.", "The formation energy is relative to α-Ga, black P (measured enthalpies start from red P or else from white P, which lies higher) and rhombohedral Sb."]}, "run_times": {"this_property": ["r²SCAN+rVV10 single point, 7 runs (2 atoms): from 2 s (6×6×6 k-mesh) to 8 s (9×9×9 k-mesh) on 4 vCPUs, summing to 34 s.", "r²SCAN+rVV10 relaxation, 2 runs (2 atoms, 4 steps): 3 s (6×6×6 k-mesh) and 8 s (7×7×7 k-mesh) on 4 vCPUs.", "r²SCAN+rVV10 relaxation (90 atoms, 2×2×2 k-mesh, 4 steps): 12 min on 16 vCPUs (Intel Xeon).", "r²SCAN+rVV10 single point with band energies, 7 runs (2 atoms): from 1 s (6×6×6 k-mesh, bands at 8 k-points) to 14 s (7×7×7 k-mesh, bands at 83 k-points) on 4 vCPUs, summing to 29 s.", "r²SCAN+rVV10 single point with band energies (90 atoms, 1 k-point, bands at 12 k-points): 3.8 min on 16 vCPUs (AMD EPYC).", "r²SCAN+rVV10+SOC single point with band energies, 4 runs (2 atoms): from 7 s (6×6×6 k-mesh, bands at 8 k-points) to 12 s (6×6×6 k-mesh, with a search for the band edges) on 4 vCPUs, summing to 35 s.", "r²SCAN+rVV10+SOC single point with band energies (90 atoms, 1 k-point, bands at 2 k-points): 28 min on 16 vCPUs (AMD EPYC).", "The learned potential PET-MAD, first guess at the structure, which DFT may not use (2 atoms): 12 s on 4 vCPUs (AMD EPYC).", "The learned potential PET-MAD, relaxations of the shaken end members, with the choice of their supercell (90 atoms): 49 s on 4 vCPUs (AMD EPYC).", "HSE06 single point with band energies, 4 runs (2 atoms, bands at 5 k-points): from 5 s (6×6×6 k-mesh) to 16 s (45 k-points) on 16 vCPUs (AMD EPYC), summing to 43 s.", "icet and the learned potential PET-MAD, search for a special quasirandom structure, and its relaxation to start DFT from (90 atoms): 37 s on 4 vCPUs (AMD EPYC).", "HSE06 single point with unfolded bands (90 atoms, 1 k-point, bands at 4 k-points): 24 min on 16 vCPUs (AMD EPYC).", "Together these used 18 vCPU-hours.", "Of these, the runs added for a random alloy's supercell used 18 vCPU-hours.", "Its runs, timed or not, include those on its pure end members."]}}